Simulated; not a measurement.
{"formula": "Sc6PdGa3", "space_group": "P2_1/m", "property": "Bader charges", "method": {"name": "r²SCAN, with Bader's analysis of the density", "program": "our DFT code", "known_error": "In our tests on over 100 crystals, our DFT code's and VASP's mean charges of an element differed by 0.01 e in the median, and by about 0.3 e at most, in perchlorates, where our DFT code's match a calculation with all the electrons."}, "notes": ["Sites are numbered by element in the order of the structure's list, and are given only where an element's atoms differ by 0.05 e or more.", "A Bader charge is not an oxidation state: in a salt it's usually smaller, and in an alloy it also counts how the atoms share the space.", "Our own script averages the atoms' charges, and gives any maximum of the density on a bond between two like atoms of a non-metal or metalloid to those atoms.", "Electrons between the atoms, as in an electride, count as an atom's unless the density has a maximum there.", "The remaining notes are on the crystal's structure and ground state.", "r²SCAN can give a metal moments that are too large, or that the real one lacks, and can choose the wrong order."], "caution": "The crystal's structure or ground state is in some doubt; see the notes after the results.", "structure": {"cell": {"a": 8.423, "b": 4.741, "c": 10.332, "beta": 107.91}, "sites": [["Sc", "2e", 0.041, 0.25, 0.4115], ["Sc", "2e", 0.2568, 0.25, 0.9979], ["Sc", "2e", 0.3662, 0.25, 0.3323], ["Sc", "2e", 0.3992, 0.25, 0.6276], ["Sc", "2e", 0.6595, 0.25, 0.1894], ["Sc", "2e", 0.844, 0.25, 0.8263], ["Pd", "2e", 0.5537, 0.25, 0.9005], ["Ga", "2e", 0.1195, 0.25, 0.7117], ["Ga", "2e", 0.7184, 0.25, 0.5268], ["Ga", "2e", 0.9729, 0.25, 0.1175]], "relaxed_in": "r²SCAN", "starting_structure": "a calculated one from the Alexandria database"}, "values": {"mean_charges_e": {"Sc": 1.31, "Pd": -2.35, "Ga": -1.84}, "charges_of_unlike_sites_e": {"Sc1": 1.34, "Sc2": 1.45, "Sc3": 1.07, "Sc4": 1.24, "Sc5": 1.41, "Sc6": 1.36, "Ga1": -1.68, "Ga2": -2.2, "Ga3": -1.64}, "mean_basin_volumes_Å3": {"Sc": 13.1, "Pd": 31.2, "Ga": 28.9}}, "ground_state": {"method": "r²SCAN", "program": "our DFT code", "energy_above_hull_meV_per_atom": 101, "magnetic_order": "ferromagnetic", "kind_of_order_is_decided_in_this_method": false}, "notes_on_the_results": {"notes": ["The remaining notes are on the crystal's structure and ground state.", "The magnetic order is undecided, since the lowest states are too close to rank with confidence."]}, "run_times": {"this_property": ["Our DFT code, r²SCAN single point with Bader charges (20 atoms, 240 k-points, spin-polarised): 2.3 min on 16 vCPUs (Intel Xeon)."]}}